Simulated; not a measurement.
{"formula": "YSc2Cu2", "space_group": "Cmcm", "property": "plasma frequency and Fermi velocity", "method": {"name": "r²SCAN", "program": "The DFT code and BoltzTraP2 26.3.1", "known_error": "In our tests on 28 metals, its plasma frequencies missed the measured ones by 13% in the median and were mostly too high, most of all in the magnets Fe and FeSn, at 1.7 and 2.6 times the measured."}, "notes": ["BoltzTraP2 interpolated the bands from 3833 irreducible k-points. The sums over the Fermi surface are at 300 K, without spin–orbit coupling. The plasma frequency is Drude's, unscreened. All electrons are taken to have one mean free path λ, which isn't calculated. Correlations that make electrons heavier are left out."], "structure": {"cell": {"a": 3.341, "b": 24.744, "c": 4.84}, "sites": [["Y", "4c", 0, 0.1409, 0.25], ["Sc", "4c", 0, 0.7699, 0.25], ["Sc", "4c", 0, 0.9541, 0.25], ["Cu", "4c", 0, 0.3597, 0.25], ["Cu", "4c", 0, 0.5406, 0.25]], "relaxed_in": "r²SCAN", "starting_structure": "a calculated one from the Alexandria database"}, "values": {"plasma_frequency_eV": 3.6, "rms_fermi_velocity_1e5_m_per_s": 3.35, "resistivity_times_mean_free_path_1e-16_ohm_m2": 13.6, "lowest_plasma_frequency_eV": 2.62, "highest_plasma_frequency_eV": 4.05, "resistivity_times_mean_free_path_along_best_axis_1e-16_ohm_m2": 10.6, "resistivity_times_mean_free_path_along_worst_axis_1e-16_ohm_m2": 22.9}, "ground_state": {"method": "r²SCAN", "program": "dft", "energy_above_hull_meV_per_atom": 62, "magnetic_order": "none"}, "notes_on_the_results": {"notes": ["The plasma frequency is 4.05 eV along a, 3.96 along c and 2.62 along b, with a root mean square of 3.60. On their own k-mesh, these sums have 0.88 states per eV and atom at the Fermi level.", "The resistivity times λ is 10.6 × 10⁻¹⁶ Ω m² along c, 12.2 along a and 22.9 along b, with a harmonic mean of 13.6."]}, "run_times": {"this_property": ["r²SCAN single point with band energies, 13 runs (10 atoms, 336 k-points): from 14 s (bands at 212 k-points) to 29 s (bands at 958 k-points) on 16 vCPUs (AMD EPYC), summing to 4.6 min.", "BoltzTraP2, band interpolation and Boltzmann transport, 4 runs (10 atoms, 10 bands): from 4 s (96 irreducible k-points) to 15 s (1,388 irreducible k-points) on 4 vCPUs (AMD EPYC), summing to 29 s.", "BoltzTraP2, band interpolation and Boltzmann transport (10 atoms, 10 bands, 3,833 irreducible k-points): 46 s on 32 vCPUs (AMD EPYC).", "Together these used 1.7 vCPU-hours."]}}